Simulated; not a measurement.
{"material": "amorphous Al₅₆Si₄₄ oxynitride with 44% N", "family": "silicate glasses and oxynitrides", "design": {"base": "Si", "second": "Al", "second_percent": 56, "third": null, "third_percent": 0, "fourth": null, "fourth_percent": 0, "nitrogen": 44}, "nominal_atomic_percent": {"Al": 23.24, "N": 25.74, "O": 32.76, "Si": 18.26}, "method": "One cell of this glass, which learned potentials quenched from the melt and DFT then relaxed. One cell's values scatter about the glass's. Springs kept the hot anions from pairing. So fast a quench leaves more disorder than a real glass has, and the composition may really crystallise or unmix. VASP then calculated the cells in r²SCAN+rVV10 at one k-point, without spin. A learned potential proposes how the ions follow a strain or a field, and directions in which it slides are pinned. That can leave one cell's modulus a fifth too high. The moduli are Voigt's averages, an upper bound. Neighbours are counted within 1.32 times the cation's usual distance to its three nearest anions, and their means are over the cations. The mean bond length averages each kind of bond's median. The formation energy is from the elements' crystals and molecules, with no correction. The electrons' responses are plain r²SCAN's. The spectrum is of independent electrons on a finer mesh, with the empty bands raised by HSE06's shift. Tauc's line is fitted where α is 30,000 to 200,000 per cm, and no gap is given where it ends well below the cells' lowest transitions. The index is at 633 nm, from ε∞ in a finite field, with that spectrum's dispersion.", "check_against_measurements": {"summary": "Against measurements on dense films and bulk glasses of oxides and oxynitrides, this method's mean error, and its root-mean-square error in a change, were: density 1% low and 5% (45 cases); Young's modulus 18% low and 21% (29 cases); index 1% high and 3% (34 cases); dielectric constant κ 3% low and 37% (76 cases); Tauc gap 13% low and 23% (31 cases, and 1 with no value). Over amorphous materials of all sorts, they were 1% high and 2% for 50 bond lengths, and 1% high and 13% for 53 coordination numbers. No formation energy or thermal conductivity was compared.", "properties": {"density": {"bar": "met", "least_change_taken_as_resolved": "12%"}, "Young's modulus": {"bar": "missed, with an error in a change of 21% (23% among films), against a bar of 11% and 64% for predicting no change", "least_change_taken_as_resolved": "26%"}, "refractive index": {"bar": "missed, with an error in a change of 4.1% among films, against a bar of 3.5% and 19% for predicting no change", "least_change_taken_as_resolved": "7%"}, "dielectric constant κ": {"bar": "missed, with an error in a change of 37% (45% among films), against a bar of 15% and 90% for predicting no change", "least_change_taken_as_resolved": "57%"}, "Tauc gap": {"bar": "missed, with an error in a change of 23%, against a bar of 9% and 39% for predicting no change", "least_change_taken_as_resolved": "26%"}, "mean bond length": {"bar": "missed, with an error in a change of 2.7% among films, against a bar of 2% and 22% for predicting no change", "least_change_taken_as_resolved": "4%"}, "mean coordination number": {"bar": "missed, with an error in a change of 13% (15% among films), against a bar of 10% and 69% for predicting no change", "least_change_taken_as_resolved": "17%"}}}, "atoms_in_the_cell": {"Al": 23, "N": 25, "O": 33, "Si": 18}, "density_g_per_cm3": 2.975, "youngs_modulus_gpa": 171.158, "mean_coordination": 4.122, "mean_bond_length_angstrom": 1.782, "formation_energy_ev_per_atom": -2.229, "bulk_modulus_gpa": 125.693, "shear_modulus_gpa": 67.224, "failures": [], "structure_from_the_learned_potential": {"cubic_cell_side_angstrom": 10.391, "positions_angstrom": {"Al": [[5.842, 1.852, 9.989], [3.133, 7.822, 1.552], [9.651, 2.66, 6.882], [2.701, 6.409, 8.403], [8.144, 2.092, 1.24], [6.826, 9.832, 8.009], [9.599, 8.413, 8.92], [5.325, 3.715, 3.443], [1.504, 9.737, 4.627], [0.17, 3.287, 10.34], [6.182, 7.479, 1.108], [9.703, 4.762, 2.395], [0.096, 8.015, 2.046], [0.671, 3.098, 4.619], [7.053, 1.773, 5.79], [8.976, 6.495, 0.361], [8.18, 3.842, 4.297], [5.081, 6.887, 3.956], [3.518, 5.271, 5.728], [4.669, 4.272, 8.355], [9.668, 8.575, 5.202], [2.028, 3.098, 2.174], [2.794, 1.968, 9.735]], "N": [[9.497, 1.798, 0.01], [7.108, 3.293, 9.958], [8.098, 3.859, 2.022], [5.631, 7.905, 5.314], [6.319, 5.108, 8.067], [4.357, 3.01, 9.835], [6.232, 7.956, 8.126], [0.906, 3.108, 6.366], [3.352, 4.157, 7.135], [8.787, 6.761, 8.602], [8.138, 8.271, 4.359], [1.781, 10.073, 6.372], [0.54, 9.779, 9.066], [2.587, 0.242, 3.485], [2.139, 1.683, 1.045], [1.09, 5.521, 7.989], [2.543, 9.373, 0.822], [8.325, 0.729, 2.541], [9.187, 6.574, 2.303], [0.789, 8.063, 4.196], [2.954, 0.491, 8.691], [9.764, 1.05, 7.624], [6.996, 10.329, 6.132], [8.987, 4.047, 7.861], [7.134, 6.161, 0.157]], "O": [[6.868, 9.055, 1.178], [2.341, 2.951, 3.975], [3.839, 6.725, 6.925], [3.493, 7.561, 3.398], [4.315, 9.392, 7.018], [6.722, 2.616, 7.313], [9.971, 7.937, 0.288], [3.807, 5.424, 9.584], [2.532, 8.014, 8.97], [2.148, 5.702, 4.72], [5.935, 0.559, 8.928], [6.102, 9.94, 3.53], [6.393, 1.289, 1.218], [7.714, 5.521, 4.47], [4.499, 2.209, 3.265], [9.958, 4.342, 4.059], [9.902, 8.759, 6.956], [0.37, 9.949, 2.166], [0.58, 3.9, 1.574], [6.581, 3.021, 4.453], [9.844, 5.004, 10.126], [1.603, 6.939, 2.073], [8.702, 2.489, 5.403], [4.534, 7.155, 0.939], [6.429, 6.898, 2.795], [4.725, 5.165, 4.374], [8.387, 9.762, 9.101], [5.514, 4.406, 1.546], [10.091, 10.276, 4.666], [3.756, 1.302, 5.795], [1.519, 3.135, 9.092], [0.22, 1.939, 3.313], [3.073, 4.402, 1.661]], "Si": [[2.229, 9.505, 9.514], [3.366, 1.585, 4.21], [0.411, 10.145, 7.321], [6.721, 9.187, 4.898], [7.95, 6.804, 3.539], [7.018, 6.546, 8.67], [7.042, 4.48, 0.792], [9.832, 5.392, 8.44], [5.016, 7.946, 6.879], [9.809, 0.567, 3.192], [7.359, 3.75, 8.27], [4.12, 4.395, 0.49], [1.96, 6.945, 3.755], [1.715, 3.932, 7.542], [3.263, 0.216, 7.006], [6.875, 10.344, 2.146], [9.56, 0.61, 9.247], [2.014, 0.218, 1.845]]}}, "structure_relaxed_by_dft": {"cubic_cell_side_angstrom": 10.381, "positions_angstrom": {"Al": [[5.836, 1.852, 9.983], [3.123, 7.799, 1.535], [9.634, 2.656, 6.879], [2.696, 6.411, 8.386], [8.131, 2.093, 1.233], [6.823, 9.823, 8.008], [9.6, 8.408, 8.912], [5.325, 3.712, 3.431], [1.503, 9.729, 4.621], [0.185, 3.285, 10.34], [6.17, 7.469, 1.107], [9.692, 4.763, 2.394], [0.089, 8.009, 2.045], [0.661, 3.092, 4.613], [7.049, 1.769, 5.788], [8.971, 6.494, 0.342], [8.167, 3.843, 4.307], [5.07, 6.877, 3.949], [3.517, 5.247, 5.712], [4.659, 4.272, 8.341], [9.654, 8.565, 5.201], [2.033, 3.104, 2.177], [2.798, 1.975, 9.729]], "N": [[9.496, 1.799, 0.02], [7.114, 3.281, 9.961], [8.081, 3.859, 2.034], [5.625, 7.896, 5.308], [6.311, 5.098, 8.072], [4.358, 3.023, 9.829], [6.226, 7.948, 8.118], [0.902, 3.089, 6.361], [3.355, 4.126, 7.116], [8.781, 6.756, 8.603], [8.127, 8.277, 4.34], [1.78, 10.076, 6.368], [0.546, 9.777, 9.06], [2.593, 0.241, 3.481], [2.138, 1.69, 1.041], [1.096, 5.518, 7.968], [2.555, 9.367, 0.819], [8.313, 0.723, 2.536], [9.17, 6.572, 2.297], [0.782, 8.051, 4.192], [2.966, 0.5, 8.686], [9.739, 1.052, 7.623], [6.989, 10.318, 6.134], [8.976, 4.051, 7.849], [7.127, 6.152, 0.156]], "O": [[6.856, 9.045, 1.177], [2.339, 2.948, 3.977], [3.841, 6.7, 6.915], [3.486, 7.551, 3.386], [4.301, 9.37, 7.011], [6.726, 2.608, 7.313], [9.974, 7.931, 0.285], [3.785, 5.422, 9.558], [2.53, 8.009, 8.957], [2.142, 5.688, 4.713], [5.929, 0.556, 8.928], [6.077, 9.936, 3.528], [6.376, 1.291, 1.223], [7.707, 5.524, 4.484], [4.493, 2.211, 3.239], [9.943, 4.345, 4.06], [9.902, 8.741, 6.953], [0.377, 9.934, 2.173], [0.586, 3.907, 1.581], [6.569, 3.016, 4.46], [9.841, 4.995, 10.111], [1.592, 6.93, 2.066], [8.697, 2.486, 5.395], [4.526, 7.124, 0.925], [6.416, 6.888, 2.791], [4.719, 5.154, 4.359], [8.378, 9.749, 9.097], [5.506, 4.398, 1.547], [10.081, 10.263, 4.666], [3.77, 1.297, 5.785], [1.526, 3.14, 9.088], [0.214, 1.942, 3.307], [3.07, 4.415, 1.666]], "Si": [[2.239, 9.502, 9.503], [3.373, 1.585, 4.202], [0.408, 10.147, 7.312], [6.708, 9.182, 4.897], [7.938, 6.8, 3.536], [7.01, 6.538, 8.663], [7.035, 4.479, 0.799], [9.83, 5.387, 8.427], [5.014, 7.93, 6.872], [9.798, 0.567, 3.19], [7.356, 3.745, 8.272], [4.111, 4.411, 0.488], [1.951, 6.935, 3.749], [1.717, 3.92, 7.525], [3.266, 0.22, 7.002], [6.86, 10.337, 2.146], [9.553, 0.61, 9.247], [2.022, 0.222, 1.842]]}}, "run_times": ["melt and quench on the learned potential PET-MAD-S 1.6 (with VASP's single points, to correct its pressure), 6 runs (99 to 101 atoms): 4,906 to 6,613 s each on 4 vCPUs (AMD EPYC).", "r²SCAN+rVV10 relaxation in VASP, 6 runs (99 to 101 atoms): 276 to 381 s each on 16 vCPUs (AMD EPYC).", "r²SCAN response to a field in VASP, 4 runs (99 to 101 atoms): 409 to 1,336 s each on 16 vCPUs (AMD EPYC, Intel Xeon).", "r²SCAN+rVV10 force constants in VASP, 4 runs (99 to 101 atoms): 563 to 706 s each on 16 vCPUs (AMD EPYC).", "r²SCAN+rVV10 elastic constants in VASP, 6 runs (99 to 101 atoms): 503 to 969 s each on 16 vCPUs (AMD EPYC, Intel Xeon).", "HSE06 levels in VASP, 4 runs (99 to 101 atoms): 121 to 145 s each on 16 vCPUs (AMD EPYC).", "r²SCAN optical spectrum in VASP, 4 runs (99 to 101 atoms): 295 to 516 s each on 16 vCPUs (AMD EPYC)."]}